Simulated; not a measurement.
{"formula": "Er3CuSiS7", "space_group": "P6_3", "property": "refractive index and optical absorption", "method": {"name": "r²SCAN by independent particles, moved to HSE06's gap, without excitons, local fields, phonons or spin–orbit coupling", "program": "our DFT code"}, "notes": ["The 4f electrons of Er are held in the core, so every transition from or to them is missing, and the real crystal can absorb light below these onsets.", "The onsets share the error of HSE06's gap. In our tests on 80 compounds of Cu or Ag, HSE06 missed the measured gap by 0.35 eV on average, and was usually too narrow.", "Coordinates of k are in the reciprocal axes of the conventional cell.", "The remaining notes are on the crystal's structure and ground state.", "Er is calculated as trivalent, with its 4f electrons held in the core, so their moment and levels are left out. Its PAW file is pslibrary's, regenerated with an added f projector that was set by agreement with VASP.", "r²SCAN puts Cu's and Ag's filled d levels too high, so such a compound's gap is typically 0.6 to 1.1 eV too narrow, and can close."], "structure": {"cell": {"a": 9.769, "c": 5.693}, "sites": [["Er", "6c", 0.1323, 0.358, 0], ["Cu", "2a", 0, 0, 0.4436], ["Si", "2b", "1/3", "2/3", 0.5891], ["S", "2b", "1/3", "2/3", 0.2196], ["S", "6c", 0.0982, 0.259, 0.4634], ["S", "6c", 0.1048, 0.581, 0.7393]], "relaxed_in": "r²SCAN", "starting_structure": "a calculated one from the Materials Project"}, "values": {"refractive_index_at_long_wavelengths": 2.57, "electronic_permittivity": 6.6, "refractive_index_at_589_nm": 2.71, "refractive_index_at_589_nm_by_polarisation": {"across c": 2.74, "along c": 2.65}, "birefringence_at_long_wavelengths": 0.064, "birefringence_at_589_nm": 0.083, "abbe_number": 15, "onset_of_direct_absorption_at_1_per_μm_eV": 3.32, "onset_above_band_gap_eV": 0.48, "onset_of_direct_absorption_at_10_per_μm_eV": 3.86, "direct_absorption_at_589_nm_per_μm": 0, "efficiency_of_an_ideal_solar_cell_0.5_μm_thick_by_direct_absorption_percent": 2.0}, "ground_state": {"method": "r²SCAN", "program": "our DFT code", "energy_above_hull_meV_per_atom": 0, "magnetic_order_without_4f_moments": "none"}, "notes_on_the_results": {"notes": ["Every transition is moved up by 0.69 eV, which makes the least direct gap 3.09 eV, as in HSE06. The band gap in HSE06 is 2.85 eV, and without phonons nothing is absorbed between the two.", "The transition across r²SCAN's least direct gap, at a point near k = (0.33, 0.27, 0), is weak: its Kane energy 2|p|²/m is 0.02 eV, as a mean over polarisations (0.03 across c and 0.00 along c). The first transition at that point whose mean Kane energy is 1 eV or more lies 0.75 eV higher.", "Some polarisation reaches 1 per μm at 3.31 eV, and at 3.48 eV all of them do, a spread of 0.16 eV. By axis, it is first reached at 3.31 eV across c and 3.48 eV along c.", "Up to 10 eV, the mean ε₂, smoothed, has a peak of 10 at 6.8 eV.", "Sunlight (AM1.5G) offers 2.8 mA/cm² above the band gap of 2.85 eV, of which a film 500 nm thick on a mirror, with no reflection at its front, absorbs 0.9 by direct transitions. With only the radiative loss of a perfect absorber with that gap, a film's efficiency would be 2.0%."], "on_the_method": {"known_error": "We have no test with 4f electrons held in the core, and in our tests on 54 other crystals with direct gaps over 1.2 eV, it missed the refractive index measured below the gap by 3% on average."}}, "run_times": {"this_property": ["Our DFT code, HSE06 single point with band energies (24 atoms, 36 k-points, bands at 6 k-points): 8.2 min on 16 vCPUs (AMD EPYC).", "Our DFT code, r²SCAN single point with independent-particle optics, 2 runs (24 atoms, 45 k-points): 48 s (1 k-point for the optics, 68 empty bands) and 23 min (121 empty bands) on 4 vCPUs (AMD EPYC).", "Together these used 3.8 vCPU-hours."]}}